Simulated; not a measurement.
{"formula": "Sc5HfN6", "space_group": "C2/m", "property": "orbital make-up of the electronic states", "method": {"name": "r²SCAN, with Löwdin's projections of the states", "program": "our DFT code", "known_error": "In our tests on 61 crystals, our DFT code and VASP agreed within 0.05 eV on a centre and 1 point on a share nine times in ten, but another choice of orbitals often changes a share by 10 to 60% of itself, and typically moves a centre by 0.1 eV, or by 0.3 for an early metal's d and 0.7 for a metal's p."}, "notes": ["Our DFT code projects the states on free atoms' orbitals, made orthogonal by Löwdin's method, and our own script averages over energy, so counts and shares are approximate.", "A shell's centre is the mean energy of the middle 80% of its filled states, over all its element's atoms, and its marks are the means around their 10% and 90% points. Its count includes its share of the bonds, so a formally empty shell has one too.", "What a shell has below the lowest energy that is counted, as in the 2s bands of N, O and F, is left out, so its count can be short.", "Energies are from the Fermi level, and states are counted down to −12 eV. A shell may have gaps between its marks, so its centre is a mean and needn't be a level. Weight in a distant band can pull a mark far out, and the centre too.", "Densities of states are of both spins, and are converged to about 5%, except beside narrow peaks and in dips. Those at the Fermi level are averaged over about 0.1 eV, so beside a steep edge they take in its tail.", "The rest of the states lies in shells that aren't named, such as most elements' outer s, or in no orbital, as between the atoms. Most metals' empty p shells aren't projected on, so their neighbours' counts and shares take in part of that weight.", "The d shell of Sc is wide enough to take in part of the neighbours' states, so its weight in the filled states and at the Fermi level can be too high.", "These states are calculated without spin–orbit coupling, which would split Hf 5d."], "structure": {"cell": {"a": 5.51, "b": 9.543, "c": 5.509, "beta": 109.48}, "sites": [["Sc", "2a", 0, 0, 0], ["Sc", "4g", 0, 0.3322, 0], ["Sc", "4h", 0, 0.1663, 0.5], ["Hf", "2d", 0, 0.5, 0.5], ["N", "4i", 0.2535, 0, 0.7471], ["N", "8j", 0.247, 0.3354, 0.7477]], "relaxed_in": "r²SCAN", "starting_structure": "a calculated one from the Alexandria database"}, "values": {"filled_shells": {"Sc 3d": {"electrons_per_atom": 1.5, "centre_eV": -3.99, "lower_mark_eV": -5.7, "upper_mark_eV": -1.7}, "Hf 5d": {"electrons_per_atom": 2.1, "centre_eV": -4.58, "lower_mark_eV": -5.9, "upper_mark_eV": -2.4}, "N 2p": {"electrons_per_atom": 4.2, "centre_eV": -4.14, "lower_mark_eV": -5.7, "upper_mark_eV": -2.8}}, "states_at_the_fermi_level_per_eV_per_atom": 0.13, "mean_states_per_eV_per_atom_in_ranges_from_the_fermi_level": {"−1.5 to 0 eV": 0.056, "−0.3 to 0 eV": 0.11, "0 to 0.3 eV": 0.14, "0 to 1.5 eV": 0.23}, "shares_at_the_fermi_level_percent": {"Sc 3d": 69, "N 2p": 16, "Hf 5d": 14, "the rest": 2}, "states_at_the_fermi_level_per_eV_per_atom_of_its_element": {"Sc 3d": 0.21, "Hf 5d": 0.2, "N 2p": 0.039}}, "ground_state": {"method": "r²SCAN", "program": "our DFT code", "energy_above_hull_meV_per_atom": 0, "magnetic_order": "none"}, "notes_on_the_results": {"notes": ["Within 1.5 eV of the Fermi level the density of states, per eV and atom and averaged over about 0.1 eV, is highest (0.35) at the upper end of that range. Unaveraged, it is under 0.002, as in a gap or a very light band, from about −1.63 to −1.28 eV."]}, "run_times": {"this_property": ["Our DFT code, r²SCAN single point with density of states (12 atoms, 448 k-points, 2,925-point k-mesh for the density of states): 36 s on 16 vCPUs (AMD EPYC)."]}}